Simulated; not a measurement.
{"formula": "BaIrOsO6", "space_group": "Imma", "property": "relaxed structure and formation energy", "method": {"name": "r²SCAN", "program": "Our DFT code, and our DFT code for spin–orbit coupling, in r²SCAN's locally collinear form", "known_error": "On oxides and halides in our tests, it missed measured formation enthalpies by 0.07 eV per atom and volumes by 1% on average. Its competing phases and elements may have used any of our builds. Put on one zero, their energies agreed within 0.13 meV per atom in nine of ten, but about one magnetic run in fifty ended in another state."}, "notes": ["The values with spin–orbit coupling rest on a further run, with no atom moved and the spins started along c. All the others leave it out. In our tests on six compounds, our DFT code and VASP differed by 0.01 eV per atom on average in the coupling's effect on the formation energy.", "The hull is built from a list of measured and predicted phases of these elements, in the same method. Most of those were relaxed by a learned potential and then loosely by DFT, which in a few left the potential's cell as it was.", "In our tests the cohesive energies of 22 transition metals missed by 0.4 eV per atom on average, and a compound carries its elements' errors in proportion.", "A label such as O1 counts that element's sites, in the structure's order.", "The formation energy is relative to bcc Ba, fcc Ir, hcp Os and O₂ molecules.", "Our list of phases has no other structure of this formula, so none was compared.", "Without a U, r²SCAN can turn an insulating oxide or halide with moments into a metal.", "The magnetic orders were compared without spin–orbit coupling, which is strong on Ir and Os, and can change which is lowest.", "r²SCAN can give a metal moments that are too large, or that the real one lacks, and can choose the wrong order."], "caution": "Some of these results are doubtful; see the notes after them.", "structure": {"cell": {"a": 6.941, "b": 7.201, "c": 9.983}, "sites": [["Ba", "4e", 0, 0.25, 0.6284], ["Ir", "4c", 0.25, 0.25, 0.25], ["Os", "4a", 0, 0, 0], ["O", "4e", 0, 0.25, 0.3373], ["O", "4e", 0, 0.25, 0.9522], ["O", "16j", 0.1966, 0.0341, 0.1311]], "relaxed_in": "r²SCAN", "before_relaxation": {"source": "a calculated one from the Alexandria database", "space_group": "Imma", "cell": {"a": 7.02, "b": 7.261, "c": 10.147}, "sites": [["Ba", "4e", 0, 0.25, 0.6198], ["Ir", "4c", 0.25, 0.25, 0.25], ["Os", "4a", 0, 0, 0], ["O", "4e", 0, 0.25, 0.3371], ["O", "4e", 0, 0.25, 0.9618], ["O", "16j", 0.1977, 0.0322, 0.131]]}}, "values": {"formation_energy_eV_per_atom": -1.523, "energy_above_hull_meV_per_atom": 69, "cohesive_energy_eV_per_atom": 5.34, "band_gap_eV": 0.0, "states_at_fermi_level_per_eV_per_atom": 0.29, "unenhanced_sommerfeld_coefficient_mJ_per_K2_per_mol_of_atoms": 0.68, "density_g_per_cm3": 8.2, "volume_Å3_per_atom": 13.86, "magnetic_order": "antiferromagnetic", "net_moment_μB_per_formula_unit": 0.0, "formation_energy_with_spin_orbit_eV_per_atom": -1.539, "band_gap_with_spin_orbit_eV": 0.0, "states_at_fermi_level_with_spin_orbit_per_eV_per_atom": 0.38, "dimensions_of_bonding": 3, "is_polar": false, "nearest_neighbours_Å": {"Os–O": 1.86, "Ir–O": 1.94, "Ba–O": 2.91}, "neighbours": {"Ba": "10 O at 2.91 to 3.44 Å [4 more O at 3.56 to 3.62 Å]", "Ir": "6 O (2 at 1.94 and 4 at 1.99 Å) [IrO₆ octahedron, angles 77 to 103°]", "Os": "6 O (2 at 1.86 and 4 at 1.91 Å) [OsO₆ octahedron]", "O1": "2 Ir at 1.94 Å (127° apart) and 1 Ba at 2.91 Å", "O2": "2 Os at 1.86 Å (150° apart) and 1 Ba at 3.23 Å", "O3": "1 Os at 1.91 Å, 1 Ir at 1.99 Å (Os–O–Ir 130°) and 2 Ba at 2.94 and 3.44 Å"}, "shortest_distances_of_other_pairs_Å": {"Ir–Ir": 3.47, "Ir–Os": 3.53, "Os–Os": 3.6}, "lowest_mixture_of_other_formulas": [{"formula": "IrO2", "space_group": "P4_2/mnm", "share_of_atoms": 0.333, "formation_energy_eV_per_atom": -0.949, "structure_is_from": "the Materials Project"}, {"formula": "BaOs2O6", "space_group": "P-1", "share_of_atoms": 0.333, "formation_energy_eV_per_atom": -1.703, "structure_is_by_analogy": true}, {"formula": "Ba2OsO6", "space_group": "P-3m1", "share_of_atoms": 0.333, "formation_energy_eV_per_atom": -2.123, "structure_is_from": "our own calculations"}], "energy_above_that_mixture_meV_per_atom": 69}, "notes_on_the_results": {"notes": ["DFT reaches this structure both by itself and after a learned potential has taken the relaxation's first steps. No distortion of lower symmetry was looked for, except any that an order of spins or orbitals brings, so the crystal may be unstable against one.", "The states at the Fermi level are averaged over about 0.1 eV. Its bands overlap so little that this average may be what gives it most of them, so they and the Sommerfeld coefficient are only rough.", "Through its 10 O, Ba shares faces with 2 Ba and 2 Os, edges with 4 Ir, and corners with 2 Ir and 4 Os. Through its 6 O, Ir shares edges with 4 Ba, and corners with 2 Ba, 2 Ir (Ir–O–Ir 127°) and 4 Os. Through its 6 O, Os shares faces with 2 Ba, and corners with 4 Ba, 4 Ir and 2 Os (Os–O–Os 150°).", "It has no gap, as the valence and conduction bands overlap, by at least 0.13 eV.", "With spin–orbit coupling it has no gap, as the valence and conduction bands overlap by at least 0.17 eV. Without it there is none, as they overlap by at least 0.13 eV. The two overlaps come from different k-points, so a change in them needn't all be the coupling's.", "The run with the coupling was started afresh, and also from larger moments. The starts ended within 0.1 meV per atom of each other, and the first is given.", "With spin–orbit coupling, Ir's spin density can point many ways within each atom, and r²SCAN has no unique form for that. The run with it takes the locally collinear form, which follows the spin's direction at each point. The gap and Ir's spin can depend strongly on that choice, and on the code. The projected form, which is our DFT code's default and takes only the spin along one axis, tends to give narrower gaps, and the multicollinear form wider ones. None is known to be the most accurate. We haven't tested this form's energies or densities of states against another code."]}, "run_times": {"relaxation_and_ground_state": ["The learned potential PET-MAD, first guess at the structure, which DFT may not use (18 atoms): 15 s on 4 vCPUs (AMD EPYC).", "Our DFT code, r²SCAN single point, 10 runs: from 13 s (18 atoms, 72 k-points, light settings) to 68 s (36 atoms, 36 k-points, light settings) on 4 vCPUs (Intel Xeon), summing to 7.0 min.", "Our DFT code, r²SCAN single point, 16 runs: from 9 s (18 atoms, 72 k-points, spin-polarised, light settings) to 1.8 min (36 atoms, 200 k-points, spin-polarised) on 16 vCPUs (Intel Xeon), summing to 10 min.", "Our DFT code, r²SCAN relaxation, 7 runs (spin-polarised): from 32 s (18 atoms, 72 k-points, 6 steps) to 87 s (36 atoms, 72 k-points, 7 steps) on 16 vCPUs (Intel Xeon), summing to 5.3 min.", "Our DFT code, r²SCAN single point with band energies, 3 runs (36 atoms, 200 k-points, spin-polarised): from 2.3 min (bands at 31 k-points) to 6.4 min (bands at 114 k-points) on 16 vCPUs (Intel Xeon), summing to 12 min.", "Our DFT code, r²SCAN single point with band energies (36 atoms, 54 k-points, bands at 16 k-points, with the density of states on a finer mesh, spin-polarised): 3.4 min on 16 vCPUs (Intel Xeon).", "Our DFT code, r²SCAN+SOC single point with band energies, 2 runs (36 atoms, 54 k-points, bands at 16 k-points, with a search for the band edges over many further k-points, with the density of states on a finer mesh): 13 to 15 min each on 16 vCPUs (Intel Xeon).", "Together these used 16 vCPU-hours."]}}